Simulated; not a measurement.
{"formula": "CdSn2O2IBr", "space_group": "Cm", "property": "refractive index and optical absorption", "method": {"name": "r²SCAN+rVV10 by independent particles, moved to HSE06's gap, without excitons, local fields, phonons or spin–orbit coupling", "program": "dft", "known_error": "In our tests on 54 crystals with direct gaps over 1.2 eV, it missed the refractive index measured below the gap by 3% on average, while Abbe numbers were about a quarter too high, and absorption near the edge was often only half the measured."}, "notes": ["Local fields would lower the index and the absorption most for light polarised perpendicular to its layers. In our tests on four layered semiconductors, that index less the one within the layers was 0.2 to 0.6 too high, so a large birefringence may be half the real one, and a small one many times too small or of the wrong sign. If p, d or f levels of I form a band edge, spin–orbit coupling mixes them, which can brighten a weak or forbidden transition, though not one that parity forbids, and can shrink the spread between polarisations.", "The onsets share the error of HSE06's gap. In our tests on 31 oxides and halides of Zn, Cd, Ga, In, Ge, Sn or Sb, HSE06's gap was nearly always narrower than the measured one, by 0.55 eV on average.", "Coordinates of k are in the reciprocal axes of the conventional cell.", "The remaining notes are on the crystal's structure and ground state.", "The gap of an oxide of Zn, Cd, In or tetravalent Sn in r²SCAN+rVV10 is often half the real one.", "With spin–orbit coupling a gap in r²SCAN+rVV10 is usually too narrow, so it needn't be nearer the real one than the gap without."], "caution": "Some of these results are doubtful; see the notes after them.", "values": {"refractive_index_at_long_wavelengths": 2.35, "electronic_permittivity": 5.54, "refractive_index_at_589_nm": 2.52, "refractive_index_at_589_nm_by_polarisation": {"perpendicular to the ab plane": 2.35, "along b": 2.5, "along a": 2.7}, "birefringence_at_long_wavelengths": 0.227, "birefringence_at_589_nm": 0.347, "abbe_number": null, "onset_of_direct_absorption_at_1_per_μm_eV": 2.58, "onset_above_band_gap_eV": 0.18, "onset_of_direct_absorption_at_10_per_μm_eV": 3.3, "direct_absorption_at_589_nm_per_μm": 0, "efficiency_of_an_ideal_solar_cell_0.5_μm_thick_by_direct_absorption_percent": 9.3}, "structure": {"cell": {"a": 12.599, "b": 3.817, "c": 8.434, "beta": 125.04}, "sites": [["Cd", "2a", 0, 0, 0], ["Sn", "2a", 0.1845, 0, 0.7869], ["Sn", "2a", 0.812, 0, 0.2015], ["O", "2a", 0.1997, 0, 0.0554], ["O", "2a", 0.7979, 0, 0.9372], ["I", "2a", 0.4139, 0, 0.6799], ["Br", "2a", 0.5726, 0, 0.2821]], "relaxed_in": "r²SCAN+rVV10", "starting_structure": "a calculated one from the Open Quantum Materials Database"}, "ground_state": {"method": "r²SCAN+rVV10", "program": "dft", "energy_above_hull_meV_per_atom": 81, "magnetic_order": "none"}, "notes_on_the_results": {"notes": ["Every transition is moved up by 0.46 eV, which makes the least direct gap 2.56 eV, as in HSE06. The band gap in HSE06 is 2.40 eV, and without phonons nothing is absorbed between the two.", "The transition across r²SCAN+rVV10's least direct gap, at a point near k = (1, 0, −0.42), is weak: its Kane energy 2|p|²/m is 0.88 eV, as a mean over polarisations. The first transition at that point whose mean Kane energy is 1 eV or more lies 0.68 eV higher.", "Some polarisation reaches 1 per μm at 2.56 eV, and at 3.19 eV all of them do, a spread of 0.63 eV. The first polarisation lies at 20° from a and the last at 13° from c, 88° apart.", "Up to 10 eV, the mean ε₂, smoothed by 0.1 eV, has peaks of 7.1 at 4.3 eV, 7.1 at 6.4 eV and 6.4 at 7.4 eV.", "The mean index rises by 0.2006 from 656 to 486 nm, for an Abbe number of 7.6, which doesn't count, since the crystal absorbs at or near those wavelengths.", "Sunlight (AM1.5G) offers 7.5 mA/cm² above the band gap of 2.40 eV, of which a film 500 nm thick on a mirror, with no reflection at its front, absorbs 4.8 by direct transitions. With only the radiative loss of a perfect absorber with that gap, a film's efficiency would be 9.3%.", "Spin–orbit coupling, which is left out, narrows the least direct gap by 0.12 eV, and may move the onsets by as much."]}, "run_times": {"this_property": ["HSE06 single point with band energies (7 atoms, 72 k-points, bands at 5 k-points): 48 s on 16 vCPUs (Intel Xeon).", "r²SCAN+rVV10 single point with independent-particle optics (7 atoms, 108 k-points, 74 bands, k·p interpolation between the k-points): 37 s on 4 vCPUs (Intel Xeon).", "r²SCAN+rVV10 single point with independent-particle optics (7 atoms, 108 k-points, 1 k-point for the optics, 13 empty bands): 38 s on 4 vCPUs (Intel Xeon).", "Together these used 18 vCPU-minutes."]}}